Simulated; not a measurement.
{"formula": "BaB2S4", "space_group": "R-3", "property": "orbital make-up of the electronic states", "method": {"name": "r²SCAN+rVV10, with Löwdin's projections of the states", "program": "our DFT code", "known_error": "In our tests on 61 crystals, our DFT code and VASP agreed within 0.05 eV on a centre and 1 point on a share nine times in ten, but another choice of orbitals often changes a share by 10 to 60% of itself, and typically moves a centre by 0.1 eV, or by 0.3 for an early metal's d and 0.7 for a metal's p."}, "notes": ["Our DFT code projects the states on free atoms' orbitals, made orthogonal by Löwdin's method, and our own script averages over energy, so counts and shares are approximate.", "A shell's centre is the mean energy of the middle 80% of its filled states, over all its element's atoms, and its marks are the means around their 10% and 90% points. Its count includes its share of the bonds, so a formally empty shell has one too.", "Energies are from the valence-band top, and states are counted down to −17 eV. A shell may have gaps between its marks, so its centre is a mean and needn't be a level. Weight in a distant band can pull a mark far out, and the centre too.", "The shares of the highest filled and the lowest empty state are means over any states that are degenerate with them. Those within 0.3 eV can differ, since a flatter band nearby can outweigh that state.", "The rest of the states lies in shells that aren't named, such as most elements' outer s, or in no orbital, as between the atoms. Most metals' empty p shells aren't projected on, so their neighbours' counts and shares take in part of that weight.", "The empty d shell of Ba is projected on for the shares, and not for the counts.", "The d shell of Ba is wide enough to take in part of the neighbours' states, so its weight in the filled states can be too high.", "These states are calculated without spin–orbit coupling, which would split Ba 5p.", "The remaining notes are on the crystal's structure and ground state.", "The gap in r²SCAN+rVV10 is typically 20 to 30% too narrow, by our tests."], "caution": "The crystal's structure or ground state is in some doubt; see the notes after the results.", "structure": {"cell": {"a": 8.825, "c": 22.445}, "sites": [["Ba", "3a", 0, 0, 0], ["Ba", "6c", 0, 0, 0.1998], ["B", "18f", 0.0328, 0.2133, 0.5806], ["S", "18f", 0.0347, 0.2274, 0.415], ["S", "18f", 0.0357, 0.2775, 0.9052]], "relaxed_in": "r²SCAN+rVV10", "starting_structure": "a guess, made by putting other elements into another crystal's structure, and relaxing or resizing it with learned potentials"}, "values": {"filled_shells": {"Ba 5p": {"electrons_per_atom": 6.0, "centre_eV": -11.76, "lower_mark_eV": -12.5, "upper_mark_eV": -11.1}, "B 2p": {"electrons_per_atom": 2.3, "centre_eV": null, "lower_mark_eV": null, "upper_mark_eV": -1.8}, "S 3p": {"electrons_per_atom": 4.6, "centre_eV": -2.11, "lower_mark_eV": -5.8, "upper_mark_eV": -0.3}}, "shares_within_0.3_eV_of_the_valence_band_top_percent": {"S 3p": 92, "Ba 5d": 3, "B 2p": 1, "the rest": 3}, "shares_within_0.3_eV_of_the_conduction_band_bottom_percent": {"B 2p": 58, "S 3p": 19, "Ba 5d": 13, "the rest": 10}, "shares_of_the_highest_filled_state_percent": {"S 3p": 93, "Ba 5d": 3, "B 2p": 1, "the rest": 3}, "shares_of_the_lowest_empty_state_percent": {"B 2p": 56, "Ba 5d": 18, "S 3p": 17, "the rest": 10}}, "ground_state": {"method": "r²SCAN+rVV10", "program": "our DFT code", "energy_above_hull_meV_per_atom": 34, "magnetic_order": "none"}, "notes_on_the_results": {"notes": ["Part of B 2p lies far down, among the s bands, which pull its lower mark down to −13.0 eV, and can pull its centre too, which comes out at −5.85 eV, so neither is given as a value.", "The highest energy at which Ba 5p holds most of the states is −10.94 eV, and the next band begins 4.00 eV above that.", "The remaining notes are on the crystal's structure and ground state.", "The crystal lies 34 meV per atom above another structure of this formula, a measured one (COD 1510637) in space group Cc."]}, "run_times": {"this_property": ["Our DFT code, r²SCAN+rVV10 single point with density of states, 2 runs (21 atoms, 4×4×4 k-mesh, 8×8×8 k-mesh for the density of states): 35 to 36 s each on 16 vCPUs (AMD EPYC).", "Of these, the runs added for the analysis of the shells (methods run: r²SCAN+rVV10) used 9.6 vCPU-minutes.", "Of these, the runs added for the analysis of the band edges (methods run: r²SCAN+rVV10) used 9.3 vCPU-minutes.", "A calculation may also rest on runs that weren't added for it."]}}